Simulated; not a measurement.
{"formula": "Mo3Se4S2", "space_group": "P3m1", "property": "electronic permittivity and Born charges", "method": {"name": "HSE06 perturbation theory, with the ions held, on the structure from r²SCAN+rVV10", "program": "dft", "known_error": "In our tests of HSE06 on 19 crystals without moments, the electronic permittivity was typically 2% from the measured one, and at worst 35% too low."}, "notes": ["The indices and the reflectance, at normal incidence, hold well below the gap and above the vibrations, and the polarisability is by Clausius and Mossotti's relation. A single permittivity is a mean over directions, and the single index and the reflectance follow from the mean electronic permittivity. The principal indices are listed lowest first, and the birefringence is their spread.", "Tensors have x along a and y in the plane of a and b, and a Born tensor is that of the atom at its site's listed position, with a row for each direction of the field. An element's sites are numbered in the structure's order.", "The structure's stability wasn't tested in HSE06."], "caution": "Some of these results are doubtful; see the notes after them.", "structure": {"cell": {"a": 3.258, "c": 19.924}, "sites": [["Mo", "1a", 0, 0, 0], ["Mo", "1a", 0, 0, 0.3496], ["Mo", "1b", "1/3", "2/3", 0.6691], ["Se", "1a", 0, 0, 0.5852], ["Se", "1a", 0, 0, 0.7532], ["Se", "1b", "1/3", "2/3", 0.084], ["Se", "1b", "1/3", "2/3", 0.916], ["S", "1b", "1/3", "2/3", 0.2729], ["S", "1b", "1/3", "2/3", 0.4265]], "relaxed_in": "r²SCAN+rVV10", "starting_structure": "a calculated one from the Alexandria database"}, "values": {"electronic_permittivity": 11.7, "refractive_index": 3.41, "principal_refractive_indices": [2.309, 3.85, 3.85], "birefringence": 1.54, "reflectance_below_the_gap": 0.299, "electronic_polarisability_Å3_per_formula_unit": 34.1, "electronic_permittivity_tensor": [[14.8, 0, 0], [0, 14.8, 0], [0, 0, 5.33]], "born_charges_e": [{"site": "Mo1", "mean": -1.43, "tensor": [[-1.85, 0, 0], [0, -1.85, 0], [0, 0, -0.59]]}, {"site": "Mo2", "mean": -0.8, "tensor": [[-0.95, 0, 0], [0, -0.95, 0], [0, 0, -0.5]]}, {"site": "Mo3", "mean": -1.45, "tensor": [[-1.87, 0, 0], [0, -1.87, 0], [0, 0, -0.62]]}, {"site": "Se1", "mean": 0.71, "tensor": [[0.93, 0, 0], [0, 0.93, 0], [0, 0, 0.28]]}, {"site": "Se2", "mean": 0.72, "tensor": [[0.92, 0, 0], [0, 0.92, 0], [0, 0, 0.32]]}, {"site": "Se3", "mean": 0.73, "tensor": [[0.96, 0, 0], [0, 0.96, 0], [0, 0, 0.29]]}, {"site": "Se4", "mean": 0.73, "tensor": [[0.93, 0, 0], [0, 0.93, 0], [0, 0, 0.31]]}, {"site": "S1", "mean": 0.38, "tensor": [[0.46, 0, 0], [0, 0.46, 0], [0, 0, 0.23]]}, {"site": "S2", "mean": 0.4, "tensor": [[0.46, 0, 0], [0, 0.46, 0], [0, 0, 0.28]]}]}, "ground_state": {"method": "r²SCAN+rVV10", "program": "dft", "energy_above_hull_meV_per_atom": 20, "magnetic_order": "none"}, "notes_on_the_results": {"notes": ["Where the gap without exact exchange is narrow or closed, as it is here, HSE06's electronic permittivity can be far off.", "The remaining notes are on the crystal's structure and ground state.", "In a separate calculation of its elastic constants at 0 K, a strain lowered the structure's energy, so it came out mechanically unstable. These values are for it undistorted.", "The crystal lies 20 meV per atom above another structure of this formula, one from our own calculations in space group Cmcm.", "At its size, the gap in r²SCAN+rVV10 is typically 20 to 40% too narrow, by our tests, and can be under half the real one."]}, "run_times": {"this_property": ["HSE06 single point (9 atoms, 98 k-points): 29 s on 16 vCPUs (AMD EPYC).", "HSE06 DFPT permittivity and Born charges with their ground state (9 atoms, 98 k-points, 128-point k-mesh for the field's response in a reduced basis, 1,936-point k-mesh for the sum of the electric susceptibility, 16-point k-mesh for the exact exchange in that response): 31 min on 32 vCPUs (Intel Xeon).", "Together these used 17 vCPU-hours."]}}